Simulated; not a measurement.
{"formula": "Y2InGe", "space_group": "P2_1/m", "property": "orbital make-up of the electronic states", "method": {"name": "r²SCAN, with Löwdin's projections of the states", "program": "our DFT code", "known_error": "In our tests on 61 crystals, our DFT code and VASP agreed within 0.05 eV on a centre and 1 point on a share nine times in ten, but another choice of orbitals often changes a share by 10 to 60% of itself, and typically moves a centre by 0.1 eV, or by 0.3 for an early metal's d and 0.7 for a metal's p."}, "notes": ["Our DFT code projects the states on free atoms' orbitals, made orthogonal by Löwdin's method, and our own script averages over energy, so counts and shares are approximate.", "A shell's centre is the mean energy of the middle 80% of its filled states, over all its element's atoms, and its marks are the means around their 10% and 90% points. Its count includes its share of the bonds, so a formally empty shell has one too.", "Energies are from the Fermi level, and states are counted down to −17 eV. A shell may have gaps between its marks, so its centre is a mean and needn't be a level. Weight in a distant band can pull a mark far out, and the centre too.", "Densities of states are of both spins, and are converged to about 5%, except beside narrow peaks and in dips. Those at the Fermi level are averaged over about 0.1 eV, so beside a steep edge they take in its tail.", "The rest of the states lies in shells that aren't named, such as most elements' outer s, or in no orbital, as between the atoms. Most metals' empty p shells aren't projected on, so their neighbours' counts and shares take in part of that weight.", "The d shell of Y is wide enough to take in part of the neighbours' states, so its weight in the filled states and at the Fermi level can be too high.", "These states are calculated without spin–orbit coupling, which would split In 5p."], "values": {"filled_shells": {"Y 4d": {"electrons_per_atom": 2.0, "centre_eV": -1.75, "lower_mark_eV": -6.1, "upper_mark_eV": -0.2}, "In 5s": {"electrons_per_atom": 1.1, "centre_eV": -5.63, "lower_mark_eV": -8.8, "upper_mark_eV": -2.5}, "In 5p": {"electrons_per_atom": 2.3, "centre_eV": -2.06, "lower_mark_eV": -6.4, "upper_mark_eV": -0.6}, "Ge 4s": {"electrons_per_atom": 1.3, "centre_eV": -8.52, "lower_mark_eV": -9.5, "upper_mark_eV": -5.0}, "Ge 4p": {"electrons_per_atom": 3.1, "centre_eV": -2.38, "lower_mark_eV": -5.1, "upper_mark_eV": -1.1}}, "states_at_the_fermi_level_per_eV_per_atom": 0.64, "mean_states_per_eV_per_atom_in_ranges_from_the_fermi_level": {"−1.5 to 0 eV": 0.64, "−0.3 to 0 eV": 0.71, "0 to 0.3 eV": 0.54, "0 to 1.5 eV": 0.5}, "shares_at_the_fermi_level_percent": {"Y 4d": 76, "In 5p": 13, "Ge 4p": 7, "the rest": 4}, "states_at_the_fermi_level_per_eV_per_atom_of_its_element": {"Y 4d": 0.96, "In 5s": 0.01, "In 5p": 0.32, "Ge 4s": 0.01, "Ge 4p": 0.17}}, "structure": {"cell": {"a": 6.008, "b": 4.096, "c": 8.688, "beta": 107.62}, "sites": [["Y", "2e", 0.1906, 0.25, 0.4192], ["Y", "2e", 0.7216, 0.25, 0.9397], ["In", "2e", 0.6225, 0.25, 0.2922], ["Ge", "2e", 0.1228, 0.25, 0.7957]], "relaxed_in": "r²SCAN", "starting_structure": "a calculated one from the Alexandria database"}, "ground_state": {"method": "r²SCAN", "program": "our DFT code", "energy_above_hull_meV_per_atom": 49, "magnetic_order": "none"}, "notes_on_the_results": {"notes": ["Within 1.5 eV of the Fermi level the density of states, per eV and atom and averaged over about 0.1 eV, is highest (1.15) at −1.05 eV. It stays above half of that from −1.18 to −0.88 eV. Within 1.5 eV of the Fermi level it is lowest (0.32) at −0.65 eV."]}, "run_times": {"this_property": ["Our DFT code, r²SCAN single point with density of states (8 atoms, 270 k-points, 1,536-point k-mesh for the density of states): 33 s on 16 vCPUs (AMD EPYC)."]}}